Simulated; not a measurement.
{"formula": "Mg2Ge3O8", "space_group": "C2/m", "property": "point defect", "of": {"defect": "N on O's site", "site": ["O", "4i", 0.0999, 0, 0.3728]}, "method": {"name": "r²SCAN supercell at one k-point, searched from several starting structures in PBEsol, corrected for its size, and set against HSE06's band edges", "program": "VASP 6.6.1, with our DFT code for the band edges and the permittivity, and pydefect 0.10.1 for the correction", "known_error": "Twenty-four acceptors' levels were 0.26 eV from measured ones on average, and mostly too deep; formation energies were 0.5 eV off for Schottky and Frenkel pairs, nearly all in halides, and a like calculation of neutral oxygen vacancies was 0.8 eV off."}, "notes": ["N₂ and O₂ are taken as no richer than at 1000 K and 1 bar, and all else is at 0 K.", "The remaining notes are on the crystal's structure and ground state.", "The gap in r²SCAN is typically 20 to 30% too narrow, by our tests."], "caution": "Some of these results are doubtful; see the notes after them.", "values": {"host_band_gap_eV": 5.32, "stable_charges": [0, -1], "further_charges_may_be_stable": true, "transition_levels": [{"charges": "0/-1", "above_valence_band_eV": 2.43, "below_conduction_band_eV": 2.89}], "formation_energy_with_fermi_level_at_valence_band_top_eV": {"0": 3.02, "-1": 5.45}, "formation_energy_with_fermi_level_in_mid_gap_eV": 2.8, "growth_for_these_energies": {"favours_the_defect": "most", "chemical_potentials_from_elements_at_0_K_eV": {"N": -1.03, "O": -2.73}, "in_equilibrium_with": ["the phases into which the crystal would decompose, in its place", "elemental Ge", "N₂ gas at 1000 K and 1 bar", "solid GeO₂ from the Materials Project"]}, "unpaired_electrons": {"0": 1, "-1": 0}, "capture_of_a_carrier": {"charge_before": 0, "captures": "electron", "zero_phonon_line_eV": 2.89, "relaxation_energy_eV": 1.24, "mean_phonon_energy_meV": 70, "huang_rhys_factor": 17.7, "classical_barrier_to_nonradiative_capture_eV": 0.55, "emission_peak_if_radiative_eV": 1.65, "emission_width_at_300_K_eV": 0.74}}, "structure": {"cell": {"a": 9.912, "b": 5.691, "c": 4.882, "beta": 102.67}, "sites": [["Mg", "4i", 0.2874, 0, 0.8953], ["Ge", "2a", 0, 0, 0], ["Ge", "4h", 0, 0.2603, 0.5], ["O", "4i", 0.0999, 0, 0.3728], ["O", "4i", 0.3946, 0, 0.5992], ["O", "8j", 0.1135, 0.2262, 0.8697]], "relaxed_in": "r²SCAN", "starting_structure": "a calculated one from the Alexandria database"}, "ground_state": {"method": "r²SCAN", "program": "our DFT code", "energy_above_hull_meV_per_atom": 37, "magnetic_order": "none"}, "notes_on_the_results": {"notes": ["Charges from +1 to −1 were calculated, in a supercell of 78 atoms whose images lie 9.8 Å apart. There, at one mean-value k-point, away from Γ, VASP relaxed ten defect structures with PBEsol, and then, with r²SCAN, the best at each charge that the defect held. A relaxation stops, often at its first step in the second functional, once it is predicted to gain under 4 meV more in the first or 8 meV in the second, and that gain is counted. One that runs out of steps may have up to 50 meV left. The size correction (after Kumagai and Oba) uses a static permittivity of 7.5 to 10.8 by axis. Of three sites it is on the one that is lowest at a charge of −1, by 0.54 and 0.80 eV in PBEsol. Its other charges were started only there, and on another site its levels may differ.", "Aligned by the mean electrostatic potential, HSE06's valence-band top lies 0.87 eV below r²SCAN's, and its conduction-band bottom 0.32 eV above r²SCAN's, whose gap is 4.13 eV with the supercell's settings. Unless it is said below, a deep level stays put while those edges move, so its depth changes by that edge's shift.", "At a charge of −1, it has 3 Ge at 1.87 to 1.91 Å, where O had 3 Ge at 1.87 to 1.96 Å. At a charge of 0, with one unpaired electron and 67% of the atoms' spin on one N, it has 3 Ge at 1.90 to 1.96 Å, where O had 3 Ge at 1.87 to 1.96 Å. At a charge of +1, it has 3 Ge at 1.92 to 1.97 Å, where O had 3 Ge at 1.87 to 1.96 Å.", "These energies put the crystal 37 meV per atom above its competing phases of other formulas, so it is taken as level with them, which narrows the chemical potentials' range or fixes them.", "At a charge of 0 the defect can capture an electron from the conduction-band bottom, which frees 2.89 eV. The atoms then move, by 2.0 amu^½ Å in mass-weighted distance, and give 1.24 eV to phonons, so the emission peaks at 1.65 eV. Of that relaxation, 0.41 eV is the correction for the cell's size, mostly for the ions' polarisation beyond it. The motion and its forces are only those within the cell. By the forces that set off that motion, the phonons' mean energy is 70 meV, and so the Huang–Rhys factor is 18. That makes the band 0.69 eV wide at half its height in the cold, and 0.74 eV at 300 K. The two states' parabolas cross 0.55 eV up, which is the classical barrier to capture without light. Any error in HSE06's gap passes into these energies. Stiff modes rule the phonons' mean energy, so the Huang–Rhys factor is a lower bound. In our tests in GaN, this method's emission peaks were 0.15 to 0.9 eV too low.", "At a charge of +1, but for the move of the valence-band top to HSE06's, holes are bound hardly more deeply than in the perfect crystal, if at all, and may lie on the host. So that charge isn't counted. Whether a charge more positive than 0 is stable isn't known, since that turns on an energy that this method can't give.", "These numbers aren't settled, and are only for information. With the Fermi level at the valence-band top, the formation energy came out at 2.58 eV at a charge of +1. Counted from the valence-band top, the runs put the level (+1/0) at 0.44 eV.", "Only the nearest neighbours are listed, so longer bonds may be left out. HSE06 often makes so wide a gap too narrow, by a few tenths of an eV or, in the widest, by over 2 eV, so levels may lie further from one edge or both than is given, and one just inside the true gap may be missed. The edges' error also passes into the formation energies of charged states, and of those with a shallow or localised carrier."]}, "run_times": {"this_property": ["Our DFT code, r²SCAN single point (13 atoms, 64 k-points): 5 s on 4 vCPUs (AMD EPYC 9R45).", "Our DFT code, HSE06 single point with band energies (13 atoms, 48 k-points, bands at 1 k-point): 29 s on 16 vCPUs (AMD EPYC).", "Our DFT code, r²SCAN single point with band energies (13 atoms, 150 k-points, bands at 4 k-points): 8 s on 4 vCPUs (Intel Xeon Platinum 8488C).", "Our DFT code, r²SCAN DFPT Γ-point phonons, permittivity and Born charges with their ground state (13 atoms, 64 k-points, further k-points of its own for the field's response): 82 s on 4 vCPUs (Intel Xeon Platinum 8259CL).", "pydefect, finite-size charge corrections, 12 runs: 2 to 3 s each on 4 vCPUs (AMD EPYC), summing to 26 s.", "Its runs, timed or not, include those on the perfect crystal, and any on an element, but not those behind its hull of competing phases."]}}